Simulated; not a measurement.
{"formula": "La5Ti2O12", "space_group": "C2/m", "property": "electric field gradients and quadrupole couplings", "method": {"name": "r²SCAN", "program": "dft", "known_error": "In our tests on 74 crystals, none a known magnet or with a U, 83 quadrupole couplings lay typically 10% from the measured ones, but small ones can be far off, and in four salts with nearly degenerate d orbitals Fe's Mössbauer splittings were mostly 1.6 to 3 times too large."}, "notes": ["The gradients are for atoms at rest. Vzz is the tensor's principal value of largest size. A coupling is the size of eQVzz/h, for the isotope's tabulated quadrupole moment Q (Stone, IAEA, INDC(NDS)-0833, 2021). A site's number counts its element's sites in the structure's order.", "The gradients are those of the magnetic state, whose order, uneven filling of the orbitals or slight distortion can give a site a gradient or an asymmetry that the structure's symmetry forbids. Where it makes a site's atoms differ, the largest is given. An NQR line leaves out the hyperfine field of that order, which would split it.", "The remaining notes are on the crystal's structure and ground state.", "Without a U, r²SCAN can turn an insulating oxide or halide with moments into a metal.", "r²SCAN can give a metal moments that are too large, or that the real one lacks, and can choose the wrong order."], "caution": "Some of these results are doubtful; see the notes after them.", "structure": {"cell": {"a": 12.854, "b": 6.072, "c": 7.732, "beta": 107.27}, "sites": [["La", "2a", 0, 0, 0], ["La", "4i", 0.3054, 0, 0.6607], ["La", "4i", 0.3105, 0, 0.1463], ["Ti", "4h", 0, 0.2366, 0.5], ["O", "4i", 0.0016, 0, 0.6699], ["O", "4i", 0.4983, 0, 0.6699], ["O", "8j", 0.1554, 0.2481, 0.0789], ["O", "8j", 0.1567, 0.2635, 0.5775]], "relaxed_in": "r²SCAN", "starting_structure": "a calculated one from the Alexandria database"}, "values": {"sites": {"La1": {"Vzz_1e21_V_per_m2": -20.3, "asymmetry": 0.23, "Vzz_axis": "at 38° to its shortest bond (to O)", "isotope": "139La", "quadrupole_coupling_size_MHz": 101, "highest_NQR_line_MHz": 21.5}, "La2": {"Vzz_1e21_V_per_m2": 3.16, "asymmetry": 0.73, "Vzz_axis": "at 42° to its shortest bond (to O)", "isotope": "139La", "quadrupole_coupling_size_MHz": 15.8, "highest_NQR_line_MHz": 3.18}, "La3": {"Vzz_1e21_V_per_m2": -3.81, "asymmetry": 0.46, "Vzz_axis": "at 83° to its shortest bond (to O)", "isotope": "139La", "quadrupole_coupling_size_MHz": 19.0, "highest_NQR_line_MHz": 3.98}, "Ti": {"Vzz_1e21_V_per_m2": -4.54, "asymmetry": 0.82, "isotope": "49Ti", "quadrupole_coupling_size_MHz": 27.1, "highest_NQR_line_MHz": 5.39}, "O1": {"Vzz_1e21_V_per_m2": -2.17, "asymmetry": 0.15, "isotope": "17O", "quadrupole_coupling_size_MHz": 1.35, "highest_NQR_line_MHz": 0.402}, "O2": {"Vzz_1e21_V_per_m2": -1.82, "asymmetry": 0.03, "isotope": "17O", "quadrupole_coupling_size_MHz": 1.12, "highest_NQR_line_MHz": 0.337}, "O3": {"Vzz_1e21_V_per_m2": 1.35, "asymmetry": 0.81, "isotope": "17O", "quadrupole_coupling_size_MHz": 0.835, "highest_NQR_line_MHz": 0.228}, "O4": {"Vzz_1e21_V_per_m2": 1.61, "asymmetry": 0.74, "isotope": "17O", "quadrupole_coupling_size_MHz": 0.999, "highest_NQR_line_MHz": 0.276}}}, "ground_state": {"method": "r²SCAN", "program": "dft", "energy_above_hull_meV_per_atom": 72, "magnetic_order": "ferromagnetic", "kind_of_order_is_decided_in_this_method": false}, "notes_on_the_results": {"notes": ["At Ti, O1, O2, O3 and O4, a coarser mesh of k-points may change the gradient by up to a quarter, or by 0.04 × 10²¹ V/m² where it is small.", "Where the asymmetry is near 1, Vzz's sign and axis say little.", "The remaining notes are on the crystal's structure and ground state.", "The magnetic order is undecided, since the lowest states are too close to rank with confidence."]}, "run_times": {"this_property": ["r²SCAN single point with electric field gradients, 2 runs (19 atoms, spin-polarised): 53 s (360 k-points) and 1.8 min (672 k-points) on 16 vCPUs (AMD EPYC)."]}}